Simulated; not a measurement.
{"formula": "Rb2NaBiF6", "space_group": "Fm-3m", "property": "band gap under pressure", "method": {"name": "r²SCAN, from cells of slightly less and more volume with the shape and atoms relaxed, at 0 K", "program": "dft", "known_error": "In our tests of r²SCAN on nine mostly stiff crystals without moments, the gap's dE/d ln V was on average 1.0 eV from the measured one and its dE/dP 7 meV per GPa, though a soft crystal's error per GPa can be many times that."}, "notes": ["The slopes leave out spin–orbit coupling, which can change them.", "The remaining notes are on the crystal's structure and ground state.", "Without spin–orbit coupling, the gap in r²SCAN of a compound of Pb, Bi or Po can be far wider than the real one, as it is in PbTe and Bi₂Te₃.", "With spin–orbit coupling a gap in r²SCAN is usually too narrow, so it needn't be nearer the real one than the gap without."], "structure": {"cell": {"a": 8.983}, "sites": [["Rb", "8c", 0.25, 0.25, 0.25], ["Na", "4a", 0, 0, 0], ["Bi", "4b", 0.5, 0.5, 0.5], ["F", "24e", 0.2496, 0, 0]], "relaxed_in": "r²SCAN", "starting_structure": "a measured one from the Crystallography Open Database"}, "values": {"gap_slope_with_pressure_meV_per_GPa": 27.3, "gap_slope_with_log_volume_eV": -1.06, "least_direct_gap_slope_with_log_volume_eV": -1.13, "hydrostatic_bulk_modulus_GPa": 39.0}, "ground_state": {"method": "r²SCAN", "program": "dft", "energy_above_hull_meV_per_atom": 16, "band_gap_eV": 5.53, "band_gap_with_spin_orbit_eV": 4.46, "magnetic_order": "none"}, "notes_on_the_results": {"notes": ["With 2% less and more volume (steps of 0.02 in ln V), and the shape and atoms relaxed, the pressure changes by +0.83 and −0.73 GPa, which is a bulk modulus of 39.0 GPa.", "The r²SCAN gap changes by +21 meV when squeezed and by −22 meV when stretched, so dE/d ln V is −1.06 eV and dE/dP is 27.3 meV per GPa.", "The least direct gap changes by +22 meV when squeezed and by −23 meV when stretched, so its dE/d ln V is −1.13 eV and its dE/dP is 28.9 meV per GPa."]}, "run_times": {"this_property": ["r²SCAN relaxation in a fixed cell, 3 runs (10 atoms, 6×6×6 k-mesh, 3 steps): 14 to 16 s each on 4 vCPUs, summing to 45 s.", "r²SCAN single point with band energies, 3 runs (10 atoms, 4×4×4 k-mesh): from 9 s (bands at 24 k-points) to 10 s (bands at 23 k-points) on 4 vCPUs (AMD EPYC), summing to 28 s.", "Together these used 4.9 vCPU-minutes."]}}